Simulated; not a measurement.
{"formula": "RbCu2MnCl8", "space_group": "P-1", "property": "effective masses", "method": {"name": "r²SCAN+U+rVV10 without spin–orbit coupling or phonons, as the bare bands' conductivity masses, averaged over each edge's carriers at 300 K", "program": "The DFT code and BoltzTraP2 26.3.1"}, "notes": ["A carrier's mass is the harmonic mean over directions.", "The distance to the next band is the least at one k-point, among the states within 0.1 eV of the edge.", "The moments are held in their order, which a real crystal may have lost at 300 K. Another order, even of nearly the same energy, can halve or double a heavy mass.", "These masses can depend strongly on the U, and with the same U two codes differed by a quarter in one of our tests. Real carriers in such a crystal may hop as small polarons, which are left out.", "The remaining notes are on the crystal's structure and ground state.", "r²SCAN binds monovalent Cu in halides too weakly against divalent Cu and the metal, by 0.3 to 0.5 eV for each Cu atom in our tests against measurement. So it makes the real CuCl, CuBr and CuI unstable, and halides with less Cu too stable.", "r²SCAN+U+rVV10 can choose the wrong magnetic order, or give one to a crystal that really has none."], "caution": "Some of these results are doubtful; see the notes after them.", "structure": {"cell": {"a": 5.822, "b": 6.34, "c": 8.51, "alpha": 73.6, "beta": 77.04, "gamma": 86.08}, "sites": [["Rb", "1a", 0, 0, 0], ["Cu", "2i", 0.5444, 0.5017, 0.7962], ["Mn", "1g", 0, 0.5, 0.5], ["Cl", "2i", 0.1372, 0.5213, 0.7639], ["Cl", "2i", 0.2665, 0.7655, 0.3289], ["Cl", "2i", 0.29, 0.2439, 0.4503], ["Cl", "2i", 0.474, 0.2454, 0.0524]], "relaxed_in": "r²SCAN+U+rVV10 (U = 1.7 eV on Mn)", "starting_structure": "a calculated one from the Alexandria database"}, "values": {"electron_mass_mₑ": 4.3, "electron_masses_by_direction_mₑ": {"at 16° from [1−10]": 2.1, "at 13° from [11−1]": 5.7, "at 13° from [111]": 26}, "electron_density_of_states_mass_mₑ": 5.7, "effective_density_of_conduction_states_at_300_K_per_cm3": 3.4e+20, "distance_to_the_next_conduction_band_of_its_spin_eV": 0.1, "hole_mass_mₑ": 4.0, "hole_masses_by_direction_mₑ": {"at 4° from [101]": 1.5, "at 18° from [10−1]": 16, "at 3° from the normal to the ac plane": 36}, "hole_density_of_states_mass_mₑ": 6.5, "effective_density_of_valence_states_at_300_K_per_cm3": 4.2e+20, "distance_to_the_next_valence_band_of_its_spin_eV": 0.06}, "ground_state": {"method": "r²SCAN+U+rVV10", "program": "dft", "energy_above_hull_meV_per_atom": 59, "magnetic_order": "antiferromagnetic"}, "notes_on_the_results": {"notes": ["The gap of these bands, 0.44 eV, is well under HSE06's, 1.65, but HSE06 can overstate the gaps of such compounds, so either may be the nearer.", "The real crystal may be a metal, without these band edges.", "The magnetic cell is twice as large as the crystal's primitive cell. That folds the bands, so the next band can be the same one, brought from another wavevector.", "The remaining notes are on the crystal's structure and ground state.", "The crystal's relaxation moved far from the starting structure.", "The crystal has moments on Cu, which has no U, and in our tests on such compounds the gap in r²SCAN+U+rVV10 was typically a third of HSE06's."], "on_the_method": {"known_error": "We have no test on magnets or on bands as narrow as its electrons' and holes', whose masses depend strongly on the functional and the U, and whose real carriers often hop as small polarons."}}, "run_times": {"this_property": ["r²SCAN+U+rVV10 single point with band energies, 5 runs (24 atoms, 72 k-points, spin-polarised): from 35 s (bands at 2 k-points) to 3.6 min (bands at 61 k-points) on 16 vCPUs, summing to 11 min.", "BoltzTraP2, band interpolation and Boltzmann transport (24 atoms, 14 bands, 302 irreducible k-points): 5 s on 4 vCPUs (Intel Xeon).", "Together these used 3.0 vCPU-hours."]}}